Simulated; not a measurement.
{"formula": "Ag3BiSe3", "space_group": "R3c", "property": "orbital make-up of the electronic states", "method": {"name": "r²SCAN+rVV10, with Löwdin's projections of the states", "program": "our DFT code", "known_error": "In our tests on 61 crystals, our DFT code and VASP agreed within 0.05 eV on a centre and 1 point on a share nine times in ten, but another choice of orbitals often changes a share by 10 to 60% of itself, and typically moves a centre by 0.1 eV, or by 0.3 for an early metal's d and 0.7 for a metal's p."}, "notes": ["Our DFT code projects the states on free atoms' orbitals, made orthogonal by Löwdin's method, and our own script averages over energy, so counts and shares are approximate.", "A shell's centre is the mean energy of the middle 80% of its filled states, over all its element's atoms, and its marks are the means around their 10% and 90% points. Its count includes its share of the bonds, so a formally empty shell has one too.", "Energies are from the valence-band top, and states are counted down to −12 eV, or −17 for Bi 6s, Bi 6p and Se 4p. A shell may have gaps between its marks, so its centre is a mean and needn't be a level. Weight in a distant band can pull a mark far out, and the centre too.", "The shares of the highest filled and the lowest empty state are means over any states that are degenerate with them. Those within 0.3 eV can differ, since a flatter band nearby can outweigh that state.", "The rest of the states lies in shells that aren't named, such as most elements' outer s, or in no orbital, as between the atoms. At the lowest empty state it is so large that the named shells are a poor description. Most metals' empty p shells aren't projected on, so their neighbours' counts and shares take in part of that weight.", "These states are calculated without spin–orbit coupling, which would split Bi 6p and Se 4p, and could mix or swap the make-up of the band edges.", "The remaining notes are on the crystal's structure and ground state.", "r²SCAN+rVV10 puts Cu's and Ag's filled d levels too high, so such a compound's gap is typically 0.6 to 1.1 eV too narrow, and can close.", "With spin–orbit coupling a gap in r²SCAN+rVV10 is usually too narrow, so it needn't be nearer the real one than the gap without."], "values": {"filled_shells": {"Ag 4d": {"electrons_per_atom": 9.8, "centre_eV": -4.24, "lower_mark_eV": -5.3, "upper_mark_eV": -2.7}, "Bi 6s": {"electrons_per_atom": 1.9, "centre_eV": -11.23, "lower_mark_eV": -14.6, "upper_mark_eV": -5.6}, "Bi 6p": {"electrons_per_atom": 2.4, "centre_eV": null, "lower_mark_eV": null, "upper_mark_eV": -1.8}, "Se 4p": {"electrons_per_atom": 4.7, "centre_eV": -3.37, "lower_mark_eV": -5.7, "upper_mark_eV": -1.2}}, "shares_within_0.3_eV_of_the_valence_band_top_percent": {"Se 4p": 65, "Ag 4d": 22, "Bi 6p": 2, "Bi 6s": 1, "the rest": 9}, "shares_within_0.3_eV_of_the_conduction_band_bottom_percent": {"Bi 6p": 41, "Se 4p": 21, "Ag 4d": 3, "the rest": 34}, "shares_of_the_highest_filled_state_percent": {"Se 4p": 68, "Ag 4d": 22, "Bi 6s": 1, "Bi 6p": 1, "the rest": 8}, "shares_of_the_lowest_empty_state_percent": {"Bi 6p": 40, "Se 4p": 17, "Ag 4d": 3, "the rest": 40}}, "structure": {"cell": {"a": 11.774, "c": 8.393}, "sites": [["Ag", "18b", 0.029, 0.3995, 0], ["Bi", "6a", 0, 0, 0.1716], ["Se", "18b", 0.2065, 0.4448, 0.6548]], "relaxed_in": "r²SCAN+rVV10", "starting_structure": "a calculated one, made by putting other elements into a structure from the Materials Project or the Crystallography Open Database and relaxing it with the learned potential PET-OMat"}, "ground_state": {"method": "r²SCAN+rVV10", "program": "our DFT code", "energy_above_hull_meV_per_atom": 46, "magnetic_order": "none"}, "notes_on_the_results": {"notes": ["Part of Bi 6p lies far down, among the s bands, which pull its lower mark down to −10.5 eV, and can pull its centre too, which comes out at −4.27 eV, so neither is given as a value."]}, "run_times": {"this_property": ["Our DFT code, r²SCAN+rVV10 single point with density of states (14 atoms, 5×5×5 k-mesh, 9×9×9 k-mesh for the density of states): 48 s on 16 vCPUs (AMD EPYC)."]}}